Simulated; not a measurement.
{"formula": "LaSnF7", "space_group": "P2_1/c", "property": "Seebeck coefficient against doping and temperature", "of": {"carriers": "electrons"}, "method": {"name": "Boltzmann equation at a constant relaxation time, on HSE06's bands with spin–orbit coupling, as our own script fitted them to its levels and r²SCAN's", "program": "The DFT code and BoltzTraP2 26.3.1", "known_error": "In our only tests with gaps over 1 eV in r²SCAN, on three oxides and TiCoSb, whose gaps reach 2.2 eV, it fell short of all 14 measured coefficients, typically by a third. Our checks add no k-points between the lines that a note describes, so a value can occasionally be off by several times what they show, above all where many bands cross near an edge, as in a supercell."}, "notes": ["Each mass is that of one parabolic band with as many electrons and the same conductivity or Seebeck coefficient.", "The values without an axis are for grains of all orientations side by side. In so low a symmetry the axes are the conductivity's principal ones, which are found anew at each doping and temperature.", "While one sign of carrier conducts, the coefficient depends on how the relaxation time changes with energy, and not on its length. The second set of values has scattering in proportion to the density of states, which in doped crystals missed measurements by more, nearly always falling short, and sometimes had the wrong sign.", "The highest power factor is sought among the dopings of 10¹⁷ to 10²¹ per cm³ that give the coefficient the carriers' own sign, and leave the Fermi level within 0.5 eV of the gap.", "Doping only moves the Fermi level in the static crystal's bands, which is crude at 10²¹ per cm³. Phonon drag and polarons are left out, and whether the crystal can be so doped or so heated isn't calculated.", "The remaining notes are on the crystal's structure and ground state.", "The gap of a halide in r²SCAN is typically 25 to 35% too narrow, by our tests."], "structure": {"cell": {"a": 9.32, "b": 5.746, "c": 12.536, "beta": 118.23}, "sites": [["La", "4e", 0.1889, 0.2409, 0.2645], ["Sn", "4e", 0.2734, 0.7446, 0.0424], ["F", "4e", 0.0342, 0.7387, 0.9484], ["F", "4e", 0.037, 0.6008, 0.7313], ["F", "4e", 0.2592, 0.5523, 0.1678], ["F", "4e", 0.2697, 0.0219, 0.1335], ["F", "4e", 0.2833, 0.0414, 0.4585], ["F", "4e", 0.2878, 0.5571, 0.4196], ["F", "4e", 0.4876, 0.2344, 0.363]], "relaxed_in": "r²SCAN", "starting_structure": "a calculated one from the Materials Project"}, "values": {"net_doping_per_cm3": [1e+18, 1e+19, 1e+20, 1e+21], "seebeck_coefficient_microvolt_per_K": {"300 K": [-469, -274, -108, -7], "600 K": [-562, -365, -180, -30], "900 K": [-613, -415, -222, -54]}, "seebeck_coefficient_with_scattering_by_density_of_states_microvolt_per_K": {"300 K": [-421, -227, -68, 24], "600 K": [-507, -310, -128, 19], "900 K": [-556, -359, -168, 3]}, "seebeck_coefficient_by_axis_microvolt_per_K": {"best conducting": {"300 K": [-470, -276, -110, null], "600 K": [-564, -367, -182, -27], "900 K": [-614, -417, -224, -54]}, "second": {"300 K": [-469, -274, -108, -25], "600 K": [-564, -367, -182, -47], "900 K": [-618, -421, -229, -68]}, "third": {"300 K": [-468, -273, -106, 6], "600 K": [-558, -361, -174, -9], "900 K": [-604, -406, -212, -33]}}, "conductivity_over_relaxation_time_1e18_per_ohm_m_s": {"300 K": [0.032, 0.32, 3.0, 19], "600 K": [0.029, 0.29, 2.8, 17], "900 K": [0.025, 0.25, 2.4, 15]}, "conductivity_over_relaxation_time_by_axis_1e18_per_ohm_m_s": {"best conducting": {"300 K": [0.037, 0.37, 3.5, null], "600 K": [0.034, 0.34, 3.3, 20], "900 K": [0.03, 0.3, 2.9, 18]}, "second": {"300 K": [0.031, 0.3, 2.8, 20], "600 K": [0.028, 0.28, 2.6, 18], "900 K": [0.025, 0.24, 2.3, 16]}, "third": {"300 K": [0.029, 0.29, 2.6, 14], "600 K": [0.026, 0.25, 2.4, 12], "900 K": [0.022, 0.21, 2.0, 11]}}, "fermi_level_above_the_conduction_band_bottom_eV": {"300 K": [-0.08, -0.01, 0.08, 0.34], "600 K": [-0.21, -0.09, 0.05, 0.33], "900 K": [-0.37, -0.19, 0.0, 0.29]}, "conductivity_mass_in_electron_masses": {"300 K": [0.87, 0.88, 0.94, 1.5], "600 K": [0.96, 0.97, 1.0, 1.7], "900 K": [1.1, 1.1, 1.2, 1.9]}, "seebeck_mass_in_electron_masses": {"300 K": [0.83, 0.83, 0.85, null], "600 K": [0.85, 0.85, 0.86, 0.5], "900 K": [0.84, 0.84, 0.83, 0.61]}, "highest_power_factor_over_relaxation_time_1e10_W_per_m_K2_s": {"300 K": 3.6, "600 K": 9.2, "900 K": 13}, "doping_at_that_power_factor_per_cm3": {"300 K": 6e+19, "600 K": 2e+20, "900 K": 2e+20}, "seebeck_coefficient_at_that_power_factor_microvolt_per_K": {"300 K": -136, "600 K": -147, "900 K": -171}, "gap_of_these_bands_eV": 7.83}, "ground_state": {"method": "r²SCAN", "program": "dft", "energy_above_hull_meV_per_atom": 0, "magnetic_order": "none"}, "notes_on_the_results": {"notes": ["The bands are r²SCAN's, corrected by a fit to HSE06's own levels at 34 k-points. Near the edges the fit misses a point that is left out of it by about 6 meV, on average.", "The bands have a gap of 7.83 eV, against a gap of 6.45 eV in r²SCAN with spin–orbit coupling. HSE06 places f bands only roughly, so these results would be unreliable if the narrow f bands of La lay near a band edge, which this calculation doesn't tell.", "Within 0.3 eV of their bottom, the conduction bands have minima at Γ (one valley).", "The sums count the calculated bands' states within 1.2 eV of the band edges, with BoltzTraP2's limit on the Fermi function's argument (fd._FD_XMAX) set to 60. For the second set, our script finds the mean squared velocity at each energy in bins of 0.005 meV, on up to eight randomly shifted k-meshes.", "BoltzTraP2 interpolated the bands from 193 k-points that symmetry leaves distinct, and misses further points near the edges by about 1 meV. The crystal's lattice planes lie up to 11.0 Å apart, so each k-point near a band edge was put on a line of 12 across the zone, at right angles to those planes. As a check, the sums were repeated with lines of half as many, and with a Fourier series that is smoother from one line to the next, each time with other random shifts. That changes the given tables of Seebeck coefficients and conductivities by 5% or less, with a coefficient's size taken as at least 86 μV/K and at most 500. Any that it changes by over 5%, or doesn't give, is null, as is an axis's coefficient wherever its conductivity is. So is any mass or power factor that rests on one, or itself changes by over 10%, or whose best doping isn't settled. A Seebeck mass is also null where the coefficient is under 10 μV/K in size."]}, "run_times": {"this_property": ["r²SCAN+SOC single point with band energies, 5 runs (36 atoms, 18 k-points): from 31 s (bands at 25 k-points) to 1.9 min (bands at 34 k-points) on 16 vCPUs, summing to 5.7 min.", "Gaussian-process model of a hybrid's correction to the bands, 3 runs: 1 s each on 4 vCPUs (AMD EPYC), summing to 3 s.", "HSE06+SOC single point with band energies, 5 runs (36 atoms, 9 k-points, bands at 6 k-points, light settings): 2.8 to 4.8 min each on 32 vCPUs (Intel Xeon), summing to 18 min.", "r²SCAN+SOC single point with band energies, 3 runs (36 atoms, 18 k-points): from 95 s (bands at 40 k-points) to 3.9 min (bands at 39 k-points) on 16 vCPUs (Intel Xeon), summing to 8.0 min.", "BoltzTraP2, band interpolation and Boltzmann transport, 3 runs (36 atoms): from 31 s (44 bands, 100 irreducible k-points) to 45 s (45 bands, 193 irreducible k-points) on 4 vCPUs (Intel Xeon), summing to 1.8 min.", "BoltzTraP2, band interpolation and search for valleys (36 atoms, 45 bands, 81 irreducible k-points): 2 s on 4 vCPUs (Intel Xeon).", "Together these used 13 vCPU-hours."]}}